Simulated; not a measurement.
{"formula": "KYbW2O8", "space_group": "C2/c", "property": "the phonon spectrum, its stability, and the vibrational entropy and zero-point energy", "method": {"name": "harmonic phonons, starting from the crystal as relaxed in r²SCAN", "program": "dft", "settings": {"functional": "r2SCAN"}, "in_general": "Force constants come from frozen waves, after relaxing the crystal again if the functional is another, and the LO–TO splitting from Born charges. Anharmonicity is left out, so a structure that heat keeps stable can have imaginary modes. Soft modes depend strongly on the cell, and therefore on the functional. Nine in ten simple crystals' entropies lie within 6% of measured ones (76 tests; CRC Handbook; Robie and Hemingway, 1995). The DFT code gives the forces and Born charges. Our own scripts find the force constants and frequencies at the calculated wavevectors. phonopy interpolates between them, and the scripts sum over its modes."}, "caution": "Some of these results are doubtful; see the notes after them.", "structure": {"cell": {"a": 10.636, "b": 10.266, "c": 7.495, "beta": 130.81}, "sites": [["K", "4e", 0, 0.201, 0.25], ["Yb", "4e", 0, 0.7729, 0.25], ["W", "8f", 0.1978, 0.5002, 0.7349], ["O", "8f", 0.0221, 0.3907, 0.9671], ["O", "8f", 0.1255, 0.0837, 0.689], ["O", "8f", 0.1917, 0.4243, 0.4439], ["O", "8f", 0.2209, 0.1578, 0.1229]], "relaxed_in": "r²SCAN", "starting_structure": "a calculated one from the Materials Project"}, "values": {"has_no_imaginary_phonon_by_r²SCAN": null, "lowest_optical_phonon_at_Γ_(negative_if_imaginary)_by_r²SCAN_in_cm⁻¹": null, "highest_phonon_at_Γ_without_the_LO_shift_by_r²SCAN_in_cm⁻¹": null, "lowest_phonon_among_the_waves_that_double_the_cell_(negative_if_imaginary)_by_r²SCAN_in_cm⁻¹": null, "most_imaginary_phonon_(negative_or_0_if_there_is_none)_by_r²SCAN_in_cm⁻¹": null, "top_of_the_phonon_spectrum_by_r²SCAN_in_cm⁻¹": null, "mean_phonon_frequency_by_r²SCAN_in_cm⁻¹": null, "ratio_of_the_lowest_phonon_gap's_upper_edge_to_its_lower_(1_if_there_is_no_gap)_by_r²SCAN": null, "zero-point_energy_by_r²SCAN_in_meV_per_atom": null, "vibrational_entropy_at_298_K_by_r²SCAN_in_J/(K·mol_of_atoms)": null, "harmonic_heat_capacity_at_298_K_by_r²SCAN_in_J/(K·mol_of_atoms)": null}, "notes_on_the_results": {"notes": ["Harmonic phonons with r²SCAN: not settled, since shifts of the atoms by about 0.003 Å are enough to put the electrons in another state.", "So the following numbers, which the forces give all the same, don't count as values. They may be far off, and show neither that the crystal is stable nor that it would distort. They were found by frozen waves at 8 distinct wavevectors, interpolated by phonopy from a superlattice that is at least 14 Å across. With its moments it has less symmetry than is printed, which can split modes. The lowest mode is 126i cm⁻¹ at the zone-boundary point q = (1, 0, 0) ≡ (0, 1, 0). Here q is in the reciprocal axes of the conventional cell. After ≡ comes the shortest equivalent wavevector.", "At Γ the optical modes are at 110i, 92i, 86, 95, 97, 103, 109, 111, 113, 119, 127, 128, 134, 145, 152, 154, 157, 161, 172, 177, 178, 195, 203, 217, 222, 233, 235, 258, 264, 277, 284, 287, 296, 299, 303, 317, 325, 343, 349, 350, 366, 371, 377, 394, 406, 416, 418, 434, 438, 451, 459, 508, 526, 588, 606, 668, 671, 726, 748, 755, 756, 770, 774, 802, 832, 879, 908, 925 and 936 cm⁻¹. That is without the field of a longitudinal wave, with which the highest is 940 cm⁻¹. The whole spectrum's top is 946 cm⁻¹.", "On the zone's boundary, where a wave doubles the cell, the lowest mode at each point is 126i cm⁻¹ at q = (1, 0, 0) ≡ (0, 1, 0), 117i cm⁻¹ at q = (1/2, 1/2, 1/2), 99i cm⁻¹ at q = (1/2, 1/2, 0), 97i cm⁻¹ at q = (1, 0, 1/2) and 90i cm⁻¹ at q = (0, 0, 1/2).", "With every imaginary mode, which is 2.8% of all, taken as a real one of the same size, the sums over the zone give a mean frequency of 366 cm⁻¹, a zero-point energy of 68.0 meV per atom, and at 298 K an entropy of 21.1 and a heat capacity of 18.8 J/(K·mol of atoms). The lowest gap in the spectrum runs from 499 to 508 cm⁻¹."]}, "run_times": {"this_calculation": ["r²SCAN single point, 76 runs (spin-polarised): from 12 min to 78 min (both of those: 48 atoms, 48 k-points) on 16 vCPUs, summing to 43 h.", "r²SCAN single point, 258 runs (spin-polarised): from 9.1 min (48 atoms, 48 k-points) to 3.4 h (96 atoms, 24 k-points) on 32 vCPUs, summing to 282 h.", "r²SCAN single point, with its SCF unconverged, 473 runs (spin-polarised): from 7.4 min (48 atoms, 48 k-points) to 3.1 h (96 atoms, 24 k-points) on 16 vCPUs, summing to 378 h.", "PBEsol+U single point, 3 runs (48 atoms, spin-polarised): from 49 s (18 k-points) to 5.0 min (75 k-points) on 16 vCPUs, summing to 7.3 min.", "PBEsol+U search for the lowest filling of the orbitals (48 atoms, 4 k-points, spin-polarised, light settings): 7.8 min on 16 vCPUs (AMD EPYC).", "PBEsol+U relaxation, with its SCF unconverged (48 atoms, 18 k-points, spin-polarised, 10 steps): 22 min on 16 vCPUs (Intel Xeon).", "PBEsol+U relaxation (48 atoms, 18 k-points, spin-polarised, 11 steps): 28 min on 16 vCPUs (AMD EPYC).", "PBEsol+U single point with band energies, 3 runs (48 atoms, 75 k-points, spin-polarised): from 2.7 min (bands at 54 k-points) to 3.0 min (bands at 96 k-points) on 16 vCPUs (AMD EPYC), summing to 8.6 min.", "PBEsol+U DFPT permittivity and Born charges with their ground state (48 atoms, 32 k-points, 32-point k-mesh for the field's response in a reduced basis, spin-polarised): 13 min on 32 vCPUs (AMD EPYC).", "phonopy, phonon spectrum and thermal properties from given force constants (24 atoms): 46 s on 4 vCPUs (Intel Xeon).", "Together these used 15793 vCPU-hours."]}}